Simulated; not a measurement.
{"formula": "CuMnScSe3", "space_group": "P2_1/m", "property": "magnetic ordering temperature, exchange couplings and magnons", "method": {"name": "r²SCAN fit to collinear orders' energies, with a classical Monte Carlo", "program": "The DFT code and UppASD 6.0.2", "known_error": "On insulators in our tests, it came within a quarter of the measured ordering temperature for 8 of 17, and was mostly too high."}, "notes": ["The couplings are from the energies of collinear orders, with the relaxed crystal held. 15 runs were made, in cells of up to 24 atoms. The k-meshes have 40 to 80 points.", "The Curie–Weiss temperature is much rougher than an ordering temperature, and can have the wrong sign where couplings compete.", "With the same couplings, quantum spins S would have mean-field and Curie–Weiss temperatures (S + 1)/S times as large as these classical ones.", "For Cr, Mn, Fe and Ni, r²SCAN's couplings are about 1.2 to 2.2 times too strong (judging by Alaei et al., arXiv:2504.15764). Classical spins order too low, which partly hides that in the temperature.", "The remaining notes are on the crystal's structure and ground state.", "r²SCAN can choose the wrong magnetic order, or give one to a crystal that really has none."], "caution": "Some of these results are doubtful; see the notes after them.", "structure": {"cell": {"a": 7.372, "b": 3.735, "c": 8.959, "beta": 101.43}, "sites": [["Cu", "2e", 0.0841, 0.25, 0.0794], ["Mn", "2e", 0.2035, 0.25, 0.7816], ["Sc", "2e", 0.6759, 0.25, 0.6745], ["Se", "2e", 0.069, 0.25, 0.3441], ["Se", "2e", 0.5955, 0.25, 0.3538], ["Se", "2e", 0.7269, 0.25, 0.9834]], "relaxed_in": "r²SCAN", "starting_structure": "a calculated one from the Open Quantum Materials Database"}, "values": {"neel_temperature_K": null}, "ground_state": {"method": "r²SCAN", "program": "dft", "energy_above_hull_meV_per_atom": 81, "magnetic_order": "antiferromagnetic"}, "notes_on_the_results": {"notes": ["The fit is too poor for any of the figures below to be given as a value. Such a misfit comes from couplings of more than two spins, from orbitals that are filled differently in different orders, or from longer couplings than could be fitted.", "They are fitted to E = −Σ J e·e over pairs of unit vectors, so a positive J favours parallel spins. There are 6 couplings, out to 7.5 Å, which take in those of longer bonds. Of the couplings, 5 are too small to tell from none, and taken as none. The fit has no separate term for one bond within that reach, at 7.47 Å, so its coupling is either missing or taken in by others. The model lacks a coupling between spins two steps apart along a row of neighbours, at 7.5 Å, which no order in a merely doubled cell can show. The fit misses the energies by 2.3 meV per spin, where those energies span 9.3 meV per spin. The spins are Mn 5.0 μB, by the orders' net moments.", "The chief couplings in meV, each with the first atom's number of such neighbours and how their spins lie: Mn–Mn −2.62 (2 at 7.37 Å, opposed).", "All of one atom's couplings add up to: Mn +5.24 meV. In such a sum each counts as positive where it favours this order. In the model, parallel spins lie 5.2 meV per spin above this order, with the structure held.", "In the model this order is stable against every small turn, so no spiral, canting or other order lies lower.", "In a classical Monte Carlo (UppASD) it orders at 0.54 K, against 20 K in mean field. Its couplings of over a twentieth of the strongest join the spins only into chains. The Monte Carlo's figure then rests on what little holds the order together, and on the shape of the sample that was simulated, so it isn't given as a value. Whether and where the real crystal orders would also depend on quantum fluctuations and on the anisotropy, which is left out. The Curie–Weiss temperature is −20 K for these classical spins.", "Magnons, by UppASD's linear spin-wave theory without anisotropy: their band is 2.1 meV wide, and long waves travel at 2.3 km/s in the fastest direction. The long waves' speed in the slowest direction couldn't be settled.", "The remaining notes are on the crystal's structure and ground state.", "Without a U, the gap in r²SCAN of a compound with moments on an open d shell can be several times too narrow."]}, "run_times": {"this_property": ["r²SCAN single point, 13 runs (24 atoms, spin-polarised): from 15 s to 30 s (both of those: 48 k-points) on 16 vCPUs (AMD EPYC), summing to 4.6 min.", "r²SCAN single point, 2 runs (12 atoms, 80 k-points, spin-polarised): 26 to 37 s each on 4 vCPUs (AMD EPYC).", "UppASD, classical Heisenberg Monte Carlo temperature scan with the model's ground state and spin waves (4 spins and 4 couplings per cell, supercells of some thousands of spins): 25 s on 16 vCPUs (AMD EPYC).", "Together these used 85 vCPU-minutes."]}}